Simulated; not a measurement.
{"material": "CuGa₂ on GaAs(001)", "family": "metallic compounds on III–V and II–VI semiconductors", "design": {"semiconductor": "GaAs", "face": "(001)", "contact": "CuGa2"}, "name": "CuGa₂ on GaAs(001)", "semiconductor": "GaAs", "semiconductor_face": "(001)", "contact": "CuGa2", "contact_structure": "relaxed from COD 1524302", "contact_space_group": "P4/mmm", "spin": "none, so any magnetic order is left out", "terminating_element": null, "segregated_element": null, "method": "Periodic cells of alternating semiconductor and contact, each with two interfaces and its own orientation of the contact, which takes the strain. The learned potential PET-MAD chose each cell's endings and arrangement. Our DFT code then relaxed all but the semiconductor's middle in r²SCAN (PAW, 480 eV). A barrier joins r²SCAN's Fermi level to the bulk's HSE06 band edges through the electrostatic potential in that middle, with spin–orbit coupling in the valence edge. It and the interface energy are means of the cell's two interfaces. The interface energy is against the bulk semiconductor and the strained contact, whose strain energy is the learned potential's, at the chemical potentials given, and against the pure element for any added atoms. A relaxation has settled once its forces are under 0.12 eV/Å and the next step promises under 0.03 eV, or once they are under 0.35 eV/Å and two steps have gained under 0.03 eV.", "check_against_measurements": {"summary": "This method failed its comparison with measurements on such contacts. Against 47 published barriers of cleanly laid contacts on III–V crystals, nearly all pure metals and two on an antimony-covered face, it was 0.30 eV off (root mean square), and 0.19 eV too low on average. The difference between two contacts on one crystal was 0.22 eV off, which is worse than the 0.17 eV of predicting none, though the difference between two semiconductors under one metal did beat that. These compounds, the ordered alloys and interface energies are unchecked. So these values are this method's, and aren't known to be a real contact's.", "properties": {}}, "notes": ["arsenic's chemical potential is against its layers as r²SCAN relaxed them, which lie much further apart than in grey arsenic", "every interface is clean and at 0 K; the search lets the outer 3 to 4 Å of each crystal mix, which for a reactive metal can take up most or all of the contact, as that may be only 11 Å thick", "the search is short and can miss the lowest arrangement, and the barriers have no image lowering or band bending", "the k-mesh is shifted to leave out the zone's centre, so states at a band's very edge aren't sampled; a negative barrier means that the Fermi level lies in the band, and its size is rough", "VASP supplied the band edges' small steps from the k-mesh to the true extrema, and the spin–orbit shift"], "electron_barrier_eV": 0.75, "hole_barrier_eV": 0.48, "hse06_band_gap_eV": 1.23, "interface_energy_J_per_m2": 0.8, "values_are": "means over the cells", "cells_without_a_result": 0, "barrier_standard_error_eV": 0.07, "barrier_standard_error_is": "from the 0.14 eV by which such a contact's cells usually scatter", "chemical_potentials_against_the_elements_eV": {"Ga": -0.06, "As": -0.85, "Cu": -0.12}, "cells": [{"contact_face": "(100)", "contact_strains_percent": [0.7, -1.3], "area_angstrom2": 64.3, "formula": "As28Cu16Ga69", "electron_barrier_eV": 0.67, "hole_barrier_eV": 0.56, "interface_energy_J_per_m2": 0.8, "rough_electron_barriers_at_the_semiconductors_upper_and_lower_faces_from_the_field_in_its_middle_eV": [0.61, 0.72], "k_mesh": [4, 4, 1], "largest_force_eV_per_angstrom": 0.047, "relaxation_settled": true, "thickest_mixed_layer_angstrom": 0.0, "contact_atoms": 53, "contact_atoms_over_3.6_angstrom_from_the_semiconductors": 36, "structure_from_the_learned_potential": {"lattice_angstrom": [[8.019, 0.0, 0.0], [0.0, 8.019, 0.0], [4.026, 4.0, 34.68]], "species": ["Ga", "Ga", "Ga", "Ga", "Ga", "Ga", "Ga", "Ga", "Cu", "Cu", "Cu", "Cu", "Ga", "Ga", "Ga", "Ga", "Ga", "Ga", "Ga", "Ga", "Ga", "Ga", "As", "As", "As", "As", "Ga", "Ga", "Ga", "Ga", "As", "As", "As", "As", "Ga", "Ga", "Ga", "Ga", "As", "As", "As", "As", "Ga", "Ga", "Ga", "Ga", "As", "As", "As", "As", "Ga", "Ga", "Ga", "Ga", "As", "As", "As", "As", "Ga", "Ga", "Ga", "Ga", "As", "As", "As", "As", "Ga", "Ga", "Ga", "Ga", "As", "As", "As", "As", "Ga", "Ga", "Ga", "Ga", "Ga", "Ga", "Ga", "Ga", "Ga", "Ga", "Ga", "Cu", "Cu", "Cu", "Cu", "Ga", "Ga", "Ga", "Ga", "Ga", "Ga", "Ga", "Ga", "Cu", "Cu", "Cu", "Cu", "Ga", "Ga", "Ga", "Ga", "Ga", "Ga", "Ga", "Ga", "Cu", "Cu", "Cu", "Cu"], "cartesian_positions_angstrom": [[1.836, 7.807, -14.718], [2.172, 4.181, -14.651], [7.777, 1.864, -14.449], [4.246, 2.12, -14.369], [3.977, 5.816, -14.276], [5.924, 3.934, -14.268], [0.04, 6.186, -14.241], [6.103, 0.048, -14.195], [1.99, 1.973, -13.334], [0.144, 3.983, -13.131], [3.837, 7.999, -13.115], [6.011, 5.987, -12.714], [1.583, 7.885, -12.0], [2.362, 4.058, -11.928], [3.938, 1.864, -11.531], [0.066, 2.09, -11.552], [3.883, 6.122, -11.476], [0.103, 5.827, -11.448], [6.02, 1.989, -10.139], [5.997, 5.996, -10.056], [1.988, 2.012, -9.871], [2.005, 6.018, -9.78], [6.023, 0.001, -8.633], [6.011, 3.98, -8.63], [2.002, 0.027, -8.419], [2.017, 3.991, -8.408], [4.074, -0.002, -7.101], [7.96, 0.003, -7.09], [7.961, 4.009, -7.097], [4.075, 3.998, -7.085], [4.028, 6.012, -5.681], [4.029, 1.994, -5.674], [8.002, 6.013, -5.68], [8.002, 2.007, -5.676], [6.015, 2.005, -4.253], [6.015, 6.015, -4.253], [2.005, 2.005, -4.253], [2.005, 6.015, -4.253], [6.015, 4.01, -2.835], [6.015, 0.0, -2.835], [2.005, 4.01, -2.835], [2.005, 0.0, -2.835], [0.0, 0.0, -1.418], [0.0, 4.01, -1.418], [4.01, 0.0, -1.418], [4.01, 4.01, -1.418], [0.0, 2.005, 0.0], [0.0, 6.015, 0.0], [4.01, 2.005, 0.0], [4.01, 6.015, 0.0], [2.005, 6.015, 1.418], [2.005, 2.005, 1.418], [6.015, 6.015, 1.418], [6.015, 2.005, 1.418], [2.005, 0.0, 2.835], [2.005, 4.01, 2.835], [6.015, 0.0, 2.835], [6.015, 4.01, 2.835], [4.01, 4.01, 4.253], [4.01, 0.0, 4.253], [8.019, 4.01, 4.253], [8.019, 0.0, 4.253], [4.019, 5.999, 5.68], [4.011, 2.023, 5.681], [8.01, 5.997, 5.68], [8.013, 2.02, 5.679], [2.005, 5.952, 7.071], [2.0, 2.054, 7.082], [6.014, 2.051, 7.102], [6.014, 6.0, 7.113], [1.981, 8.002, 8.389], [5.973, 0.023, 8.483], [2.03, 4.009, 8.615], [6.077, 4.022, 8.621], [8.027, 0.018, 9.832], [3.926, 7.99, 9.859], [4.08, 3.919, 10.041], [0.041, 4.038, 10.12], [0.209, 1.93, 11.531], [8.001, 6.196, 11.546], [4.216, 6.145, 11.559], [3.99, 1.864, 11.547], [2.006, 7.812, 11.993], [6.235, 0.508, 12.198], [2.576, 4.3, 12.232], [0.117, 4.094, 12.827], [6.113, 6.199, 13.178], [2.115, 2.022, 13.219], [4.095, 0.066, 13.429], [6.049, 3.961, 14.338], [7.914, 2.004, 14.359], [4.004, 5.851, 14.489], [0.206, 6.104, 14.474], [4.244, 2.274, 14.583], [1.886, 7.898, 14.711], [2.147, 4.229, 14.785], [6.282, 0.182, 14.842], [4.029, 8.059, 16.034], [2.011, 2.053, 15.939], [6.135, 5.959, 16.003], [8.054, 4.019, 16.054], [6.159, 0.129, 17.425], [4.133, 2.18, 17.448], [0.212, 6.116, 17.503], [2.184, 4.133, 17.534], [7.928, 1.854, 17.392], [5.94, 3.838, 17.311], [1.88, 7.922, 17.427], [3.907, 5.892, 17.374], [3.967, 8.072, 18.834], [2.027, 1.992, 18.836], [6.04, 5.987, 18.764], [8.109, 3.93, 18.88]]}, "structure_relaxed_in_r2scan": {"lattice_angstrom": [[8.019, 0.0, 0.0], [0.0, 8.019, 0.0], [4.024, 3.978, 34.652]], "species": ["Ga", "Ga", "Ga", "Ga", "Ga", "Ga", "Ga", "Ga", "Cu", "Cu", "Cu", "Cu", "Ga", "Ga", "Ga", "Ga", "Ga", "Ga", "Ga", "Ga", "Ga", "Ga", "As", "As", "As", "As", "Ga", "Ga", "Ga", "Ga", "As", "As", "As", "As", "Ga", "Ga", "Ga", "Ga", "As", "As", "As", "As", "Ga", "Ga", "Ga", "Ga", "As", "As", "As", "As", "Ga", "Ga", "Ga", "Ga", "As", "As", "As", "As", "Ga", "Ga", "Ga", "Ga", "As", "As", "As", "As", "Ga", "Ga", "Ga", "Ga", "As", "As", "As", "As", "Ga", "Ga", "Ga", "Ga", "Ga", "Ga", "Ga", "Ga", "Ga", "Ga", "Ga", "Cu", "Cu", "Cu", "Cu", "Ga", "Ga", "Ga", "Ga", "Ga", "Ga", "Ga", "Ga", "Cu", "Cu", "Cu", "Cu", "Ga", "Ga", "Ga", "Ga", "Ga", "Ga", "Ga", "Ga", "Cu", "Cu", "Cu", "Cu"], "cartesian_positions_angstrom": [[1.825, 7.802, -14.77], [2.179, 4.187, -14.658], [7.783, 1.865, -14.445], [4.223, 2.136, -14.363], [3.973, 5.83, -14.257], [5.922, 3.934, -14.271], [0.057, 6.167, -14.209], [6.105, 0.059, -14.169], [1.978, 1.959, -13.32], [0.179, 3.952, -13.122], [3.792, 8.023, -13.109], [6.013, 5.984, -12.735], [1.54, 7.822, -12.037], [2.362, 4.077, -11.899], [3.986, 1.925, -11.588], [0.039, 2.02, -11.597], [3.897, 6.141, -11.49], [0.088, 5.782, -11.451], [6.03, 1.992, -10.131], [6.001, 5.983, -10.079], [1.982, 2.043, -9.891], [2.002, 6.023, -9.807], [6.028, -0.007, -8.635], [6.004, 3.979, -8.616], [2.02, 0.04, -8.444], [2.005, 4.008, -8.4], [4.085, -0.0, -7.109], [7.967, 0.007, -7.106], [7.95, 4.012, -7.098], [4.073, 4.0, -7.086], [4.024, 6.015, -5.677], [4.025, 1.995, -5.67], [8.006, 6.02, -5.677], [8.005, 2.008, -5.674], [6.015, 2.005, -4.253], [6.015, 6.015, -4.253], [2.005, 2.005, -4.253], [2.005, 6.015, -4.253], [6.015, 4.01, -2.835], [6.015, 0.0, -2.835], [2.005, 4.01, -2.835], [2.005, 0.0, -2.835], [0.0, 0.0, -1.418], [0.0, 4.01, -1.418], [4.01, 0.0, -1.418], [4.01, 4.01, -1.418], [0.0, 2.005, 0.0], [0.0, 6.015, 0.0], [4.01, 2.005, 0.0], [4.01, 6.015, 0.0], [2.005, 6.015, 1.418], [2.005, 2.005, 1.418], [6.015, 6.015, 1.418], [6.015, 2.005, 1.418], [2.005, 0.0, 2.835], [2.005, 4.01, 2.835], [6.015, 0.0, 2.835], [6.015, 4.01, 2.835], [4.01, 4.01, 4.253], [4.01, 0.0, 4.253], [8.019, 4.01, 4.253], [8.019, 0.0, 4.253], [4.018, 6.001, 5.676], [4.009, 2.022, 5.682], [8.008, 5.999, 5.673], [8.014, 2.019, 5.677], [2.002, 5.953, 7.076], [1.999, 2.056, 7.1], [6.013, 2.057, 7.112], [6.014, 5.999, 7.12], [1.967, 8.0, 8.397], [5.966, 0.023, 8.486], [2.029, 4.014, 8.619], [6.085, 4.031, 8.613], [8.006, -0.003, 9.855], [3.918, 8.009, 9.867], [4.087, 3.917, 10.044], [0.042, 4.035, 10.136], [0.211, 1.937, 11.519], [8.003, 6.188, 11.563], [4.172, 6.16, 11.558], [3.987, 1.87, 11.54], [1.99, 7.813, 11.986], [6.277, 0.469, 12.202], [2.581, 4.291, 12.219], [0.122, 4.087, 12.834], [6.093, 6.195, 13.178], [2.123, 2.008, 13.2], [4.106, 0.08, 13.407], [6.035, 3.953, 14.322], [7.915, 2.005, 14.329], [4.001, 5.867, 14.484], [0.214, 6.104, 14.45], [4.246, 2.26, 14.599], [1.883, 7.893, 14.729], [2.155, 4.233, 14.787], [6.284, 0.189, 14.854], [4.027, 8.053, 16.015], [2.003, 2.055, 15.91], [6.141, 5.959, 15.986], [8.062, 4.028, 16.032], [6.163, 0.134, 17.412], [4.124, 2.159, 17.447], [0.213, 6.116, 17.494], [2.203, 4.13, 17.547], [7.932, 1.861, 17.373], [5.932, 3.829, 17.259], [1.876, 7.92, 17.427], [3.906, 5.894, 17.357], [3.968, 8.057, 18.826], [2.023, 1.984, 18.842], [6.035, 5.977, 18.742], [8.112, 3.926, 18.864]]}}, {"contact_face": "(001)", "contact_strains_percent": [0.7, 0.7], "area_angstrom2": 80.4, "formula": "As40Cu20Ga85", "electron_barrier_eV": 0.83, "hole_barrier_eV": 0.39, "interface_energy_J_per_m2": 0.83, "k_mesh": [4, 4, 1], "largest_force_eV_per_angstrom": 0.037, "relaxation_settled": true, "thickest_mixed_layer_angstrom": 0.0, "contact_atoms": 65, "contact_atoms_over_3.6_angstrom_from_the_semiconductors": 51, "structure_from_the_learned_potential": {"lattice_angstrom": [[4.01, 8.019, 0.0], [-8.019, 4.01, 0.0], [0.022, -0.006, 36.134]], "species": ["Ga", "Ga", "Ga", "Ga", "Ga", "Ga", "Ga", "Ga", "Ga", "Ga", "Ga", "Ga", "Ga", "Ga", "Ga", "As", "As", "As", "As", "As", "Ga", "Ga", "Ga", "Ga", "Ga", "As", "As", "As", "As", "As", "Ga", "Ga", "Ga", "Ga", "Ga", "As", "As", "As", "As", "As", "Ga", "Ga", "Ga", "Ga", "Ga", "As", "As", "As", "As", "As", "Ga", "Ga", "Ga", "Ga", "Ga", "As", "As", "As", "As", "As", "Ga", "Ga", "Ga", "Ga", "Ga", "As", "As", "As", "As", "As", "Ga", "Ga", "Ga", "Ga", "Ga", "As", "As", "As", "As", "As", "Ga", "Ga", "Ga", "Ga", "Ga", "As", "As", "As", "As", "As", "Ga", "Ga", "Ga", "Ga", "Ga", "Ga", "Ga", "Ga", "Ga", "Ga", "Ga", "Ga", "Ga", "Ga", "Ga", "Cu", "Cu", "Cu", "Cu", "Cu", "Cu", "Cu", "Cu", "Cu", "Cu", "Ga", "Ga", "Ga", "Ga", "Ga", "Ga", "Ga", "Ga", "Ga", "Ga", "Ga", "Ga", "Ga", "Ga", "Ga", "Ga", "Ga", "Ga", "Ga", "Ga", "Cu", "Cu", "Cu", "Cu", "Cu", "Cu", "Cu", "Cu", "Cu", "Cu"], "cartesian_positions_angstrom": [[4.0, 8.028, -15.016], [0.358, 2.897, -15.016], [-4.389, 9.152, -15.018], [-4.751, 6.467, -15.061], [0.738, 5.584, -15.068], [-2.01, 6.024, -15.066], [1.239, 8.363, -14.923], [-5.267, 3.682, -14.917], [-2.409, 3.342, -14.839], [-1.617, 8.701, -14.846], [-0.092, 8.091, -12.826], [-3.944, 3.924, -12.816], [0.758, 4.014, -12.743], [-4.776, 7.996, -12.74], [-4.005, 12.025, -12.61], [-0.006, 6.028, -11.454], [-3.997, 5.988, -11.446], [0.002, 10.015, -11.318], [-4.02, 9.97, -11.338], [0.02, 2.045, -11.331], [-2.001, 6.007, -9.994], [1.97, 6.072, -9.942], [-5.972, 5.951, -9.934], [-2.006, 10.007, -9.898], [-1.999, 2.01, -9.898], [-6.01, 8.017, -8.568], [-2.008, 7.987, -8.525], [-1.999, 4.03, -8.523], [-6.012, 3.988, -8.486], [2.005, 8.03, -8.486], [0.02, 4.01, -7.114], [-4.024, 8.016, -7.112], [-0.01, 8.015, -7.084], [-3.999, 4.008, -7.084], [-8.018, 4.008, -7.071], [-4.009, 2.001, -5.671], [-4.012, 6.017, -5.678], [-4.009, 10.013, -5.675], [0.001, 2.014, -5.676], [0.003, 6.005, -5.677], [2.005, 6.015, -4.253], [-2.005, 2.005, -4.253], [-2.005, 6.015, -4.253], [-2.005, 10.024, -4.253], [-6.015, 6.015, -4.253], [2.005, 8.019, -2.835], [-2.005, 4.01, -2.835], [-2.005, 8.019, -2.835], [-6.015, 4.01, -2.835], [2.005, 4.01, -2.835], [-4.01, 8.019, -1.418], [4.01, 8.019, -1.418], [0.0, 4.01, -1.418], [0.0, 8.019, -1.418], [-4.01, 4.01, -1.418], [-4.01, 10.024, 0.0], [0.0, 2.005, 0.0], [0.0, 6.015, 0.0], [-4.01, 2.005, 0.0], [-4.01, 6.015, 0.0], [-2.005, 6.015, 1.418], [-2.005, 10.024, 1.418], [-6.015, 6.015, 1.418], [2.005, 6.015, 1.418], [-2.005, 2.005, 1.418], [-2.005, 8.019, 2.835], [-6.015, 4.01, 2.835], [2.005, 4.01, 2.835], [2.005, 8.019, 2.835], [-2.005, 4.01, 2.835], [0.0, 4.01, 4.253], [0.0, 8.019, 4.253], [-4.01, 4.01, 4.253], [-4.01, 8.019, 4.253], [0.0, 0.0, 4.253], [-0.028, 6.014, 5.682], [-4.01, 2.004, 5.703], [-3.984, 6.014, 5.683], [-4.028, 10.023, 5.659], [0.014, 2.005, 5.659], [-6.001, 6.014, 7.064], [1.987, 6.024, 7.065], [-2.054, 9.988, 7.091], [-1.958, 2.047, 7.095], [-2.006, 6.019, 7.153], [2.004, 4.013, 8.482], [-5.968, 3.993, 8.491], [1.952, 8.04, 8.497], [-1.99, 4.022, 8.609], [-2.02, 8.017, 8.606], [-4.011, 12.023, 9.768], [-4.002, 3.264, 9.903], [-0.015, 8.793, 9.907], [-4.084, 7.948, 9.976], [0.073, 4.093, 9.98], [-4.674, 6.418, 11.996], [0.681, 5.62, 11.998], [-4.345, 9.279, 12.074], [0.345, 2.767, 12.082], [-8.01, 4.018, 12.174], [-5.127, 3.647, 12.176], [1.134, 8.396, 12.178], [-1.556, 8.762, 12.22], [-2.436, 3.268, 12.223], [-1.994, 6.017, 12.243], [-6.007, 8.029, 13.68], [-6.378, 5.281, 13.69], [2.384, 6.764, 13.691], [-2.781, 10.447, 13.756], [-1.211, 1.593, 13.764], [-3.248, 7.647, 13.863], [-0.748, 4.4, 13.868], [-4.004, 2.014, 13.875], [-3.641, 4.883, 13.901], [-0.352, 7.161, 13.905], [-8.013, 4.014, 15.384], [-4.421, 9.26, 15.388], [0.422, 2.781, 15.389], [-5.248, 3.644, 15.402], [1.249, 8.399, 15.403], [-2.393, 3.211, 15.397], [-1.606, 8.83, 15.395], [-4.866, 6.47, 15.414], [0.868, 5.572, 15.416], [-2.0, 6.021, 15.417], [-4.798, 6.406, 17.897], [-5.223, 3.594, 17.907], [-1.542, 8.884, 17.877], [-1.99, 6.015, 17.871], [0.39, 2.768, 17.894], [-7.998, 4.011, 17.908], [-4.366, 9.262, 17.891], [-2.436, 3.15, 17.881], [1.25, 8.438, 17.905], [0.821, 5.621, 17.898], [-6.417, 5.232, 19.539], [-2.732, 10.404, 19.604], [-3.128, 7.657, 19.387], [-3.61, 4.772, 19.432], [-1.246, 1.633, 19.603], [2.442, 6.807, 19.528], [-5.997, 8.02, 19.418], [-3.996, 2.008, 19.615], [-0.37, 7.266, 19.423], [-0.853, 4.379, 19.39]]}, "structure_relaxed_in_r2scan": {"lattice_angstrom": [[4.01, 8.019, 0.0], [-8.019, 4.01, 0.0], [0.018, -0.005, 36.186]], "species": ["Ga", "Ga", "Ga", "Ga", "Ga", "Ga", "Ga", "Ga", "Ga", "Ga", "Ga", "Ga", "Ga", "Ga", "Ga", "As", "As", "As", "As", "As", "Ga", "Ga", "Ga", "Ga", "Ga", "As", "As", "As", "As", "As", "Ga", "Ga", "Ga", "Ga", "Ga", "As", "As", "As", "As", "As", "Ga", "Ga", "Ga", "Ga", "Ga", "As", "As", "As", "As", "As", "Ga", "Ga", "Ga", "Ga", "Ga", "As", "As", "As", "As", "As", "Ga", "Ga", "Ga", "Ga", "Ga", "As", "As", "As", "As", "As", "Ga", "Ga", "Ga", "Ga", "Ga", "As", "As", "As", "As", "As", "Ga", "Ga", "Ga", "Ga", "Ga", "As", "As", "As", "As", "As", "Ga", "Ga", "Ga", "Ga", "Ga", "Ga", "Ga", "Ga", "Ga", "Ga", "Ga", "Ga", "Ga", "Ga", "Ga", "Cu", "Cu", "Cu", "Cu", "Cu", "Cu", "Cu", "Cu", "Cu", "Cu", "Ga", "Ga", "Ga", "Ga", "Ga", "Ga", "Ga", "Ga", "Ga", "Ga", "Ga", "Ga", "Ga", "Ga", "Ga", "Ga", "Ga", "Ga", "Ga", "Ga", "Cu", "Cu", "Cu", "Cu", "Cu", "Cu", "Cu", "Cu", "Cu", "Cu"], "cartesian_positions_angstrom": [[4.002, 8.027, -15.035], [0.365, 2.916, -15.004], [-4.391, 9.134, -15.006], [-4.774, 6.452, -15.138], [0.758, 5.598, -15.149], [-2.01, 6.024, -15.143], [1.276, 8.357, -14.906], [-5.302, 3.687, -14.9], [-2.377, 3.339, -14.824], [-1.643, 8.707, -14.827], [-0.08, 8.101, -12.814], [-3.94, 3.924, -12.81], [0.741, 3.967, -12.694], [-4.758, 8.049, -12.699], [-4.006, 12.026, -12.608], [-0.013, 6.022, -11.45], [-3.997, 6.001, -11.446], [-0.0, 10.021, -11.288], [-4.026, 9.992, -11.293], [0.019, 2.027, -11.286], [-2.004, 6.012, -9.997], [1.953, 6.078, -9.926], [-5.96, 5.946, -9.921], [-2.003, 10.009, -9.877], [-2.007, 2.014, -9.876], [-6.015, 8.018, -8.558], [-2.004, 7.984, -8.513], [-2.004, 4.04, -8.514], [-6.008, 3.986, -8.467], [2.0, 8.036, -8.468], [0.014, 4.007, -7.111], [-4.024, 8.019, -7.112], [-0.013, 8.017, -7.075], [-3.995, 4.008, -7.075], [-8.019, 4.008, -7.064], [-4.01, 2.003, -5.663], [-4.012, 6.022, -5.673], [-4.009, 10.012, -5.67], [-0.0, 2.013, -5.671], [0.003, 6.005, -5.673], [2.005, 6.015, -4.253], [-2.005, 2.005, -4.253], [-2.005, 6.015, -4.253], [-2.005, 10.024, -4.253], [-6.015, 6.015, -4.253], [2.005, 8.019, -2.835], [-2.005, 4.01, -2.835], [-2.005, 8.019, -2.835], [-6.015, 4.01, -2.835], [2.005, 4.01, -2.835], [-4.01, 8.019, -1.418], [4.01, 8.019, -1.418], [0.0, 4.01, -1.418], [0.0, 8.019, -1.418], [-4.01, 4.01, -1.418], [-4.01, 10.024, 0.0], [0.0, 2.005, 0.0], [0.0, 6.015, 0.0], [-4.01, 2.005, 0.0], [-4.01, 6.015, 0.0], [-2.005, 6.015, 1.418], [-2.005, 10.024, 1.418], [-6.015, 6.015, 1.418], [2.005, 6.015, 1.418], [-2.005, 2.005, 1.418], [-2.005, 8.019, 2.835], [-6.015, 4.01, 2.835], [2.005, 4.01, 2.835], [2.005, 8.019, 2.835], [-2.005, 4.01, 2.835], [0.0, 4.01, 4.253], [0.0, 8.019, 4.253], [-4.01, 4.01, 4.253], [-4.01, 8.019, 4.253], [0.0, 0.0, 4.253], [-0.034, 6.013, 5.672], [-4.01, 2.005, 5.696], [-3.977, 6.017, 5.673], [-4.03, 10.022, 5.644], [0.018, 2.008, 5.644], [-5.998, 6.018, 7.04], [1.985, 6.016, 7.041], [-2.057, 9.973, 7.076], [-1.954, 2.059, 7.08], [-2.005, 6.016, 7.153], [2.004, 4.012, 8.445], [-5.986, 3.992, 8.443], [1.971, 8.04, 8.449], [-1.999, 4.025, 8.602], [-2.012, 8.009, 8.599], [-4.01, 12.027, 9.758], [-4.048, 3.272, 9.85], [0.032, 8.771, 9.854], [-4.089, 7.95, 9.959], [0.08, 4.088, 9.962], [-4.679, 6.386, 11.968], [0.685, 5.653, 11.968], [-4.335, 9.312, 12.045], [0.338, 2.73, 12.048], [-8.012, 4.017, 12.183], [-5.109, 3.643, 12.151], [1.116, 8.4, 12.153], [-1.569, 8.785, 12.283], [-2.424, 3.251, 12.289], [-1.996, 6.018, 12.285], [-6.007, 8.026, 13.665], [-6.366, 5.268, 13.693], [2.372, 6.772, 13.694], [-2.79, 10.466, 13.781], [-1.202, 1.573, 13.788], [-3.279, 7.638, 13.891], [-0.715, 4.402, 13.895], [-4.004, 2.011, 13.912], [-3.652, 4.869, 13.936], [-0.344, 7.172, 13.936], [-8.01, 4.014, 15.39], [-4.44, 9.252, 15.383], [0.448, 2.788, 15.385], [-5.266, 3.639, 15.426], [1.271, 8.401, 15.424], [-2.364, 3.209, 15.415], [-1.633, 8.83, 15.414], [-4.88, 6.45, 15.424], [0.885, 5.592, 15.424], [-1.998, 6.02, 15.422], [-4.805, 6.381, 17.911], [-5.224, 3.576, 17.941], [-1.567, 8.903, 17.9], [-1.993, 6.016, 17.9], [0.39, 2.749, 17.899], [-8.004, 4.015, 17.934], [-4.374, 9.286, 17.898], [-2.421, 3.136, 17.902], [1.239, 8.464, 17.938], [0.819, 5.652, 17.91], [-6.441, 5.226, 19.547], [-2.747, 10.39, 19.632], [-3.145, 7.671, 19.388], [-3.61, 4.737, 19.435], [-1.24, 1.648, 19.632], [2.457, 6.815, 19.535], [-6.001, 8.021, 19.414], [-3.999, 2.008, 19.657], [-0.377, 7.301, 19.427], [-0.841, 4.365, 19.389]]}}, {"contact_face": "(001)", "contact_strains_percent": [0.7, 0.7], "area_angstrom2": 64.3, "formula": "As36Cu16Ga80", "electron_barrier_eV": 0.79, "hole_barrier_eV": 0.43, "interface_energy_J_per_m2": 0.86, "k_mesh": [4, 4, 1], "largest_force_eV_per_angstrom": 0.063, "relaxation_settled": true, "thickest_mixed_layer_angstrom": 0.0, "contact_atoms": 64, "contact_atoms_over_3.6_angstrom_from_the_semiconductors": 56, "structure_from_the_learned_potential": {"lattice_angstrom": [[8.019, 0.0, 0.0], [0.0, 8.019, 0.0], [-1.988, 1.979, 41.231]], "species": ["Ga", "Ga", "Ga", "Ga", "Ga", "Ga", "Ga", "Ga", "Ga", "Ga", "Ga", "Ga", "Ga", "Ga", "Ga", "Ga", "As", "As", "As", "As", "Ga", "Ga", "Ga", "Ga", "As", "As", "As", "As", "Ga", "Ga", "Ga", "Ga", "As", "As", "As", "As", "Ga", "Ga", "Ga", "Ga", "As", "As", "As", "As", "Ga", "Ga", "Ga", "Ga", "As", "As", "As", "As", "Ga", "Ga", "Ga", "Ga", "As", "As", "As", "As", "Ga", "Ga", "Ga", "Ga", "As", "As", "As", "As", "Ga", "Ga", "Ga", "Ga", "As", "As", "As", "As", "Ga", "Ga", "Ga", "Ga", "As", "As", "As", "As", "Ga", "Ga", "Ga", "Ga", "Ga", "Ga", "Ga", "Ga", "Ga", "Ga", "Ga", "Ga", "Ga", "Ga", "Ga", "Ga", "Cu", "Cu", "Cu", "Cu", "Cu", "Cu", "Cu", "Cu", "Ga", "Ga", "Ga", "Ga", "Ga", "Ga", "Ga", "Ga", "Ga", "Ga", "Ga", "Ga", "Ga", "Ga", "Ga", "Ga", "Cu", "Cu", "Cu", "Cu", "Cu", "Cu", "Cu", "Cu"], "cartesian_positions_angstrom": [[4.013, 4.018, -16.1], [0.003, 0.008, -16.099], [4.013, 0.008, -16.099], [0.003, 4.018, -16.098], [2.008, 6.004, -16.004], [6.018, 6.014, -16.004], [6.017, 2.005, -16.004], [2.008, 1.994, -16.004], [6.015, 4.004, -14.285], [2.007, 3.98, -14.285], [6.016, -0.006, -14.286], [2.007, 7.99, -14.285], [0.001, 4.001, -12.772], [4.011, 8.011, -12.771], [4.011, 4.001, -12.771], [0.002, 8.011, -12.771], [4.014, 1.997, -11.366], [0.005, 1.997, -11.363], [0.004, 6.006, -11.363], [4.014, 6.007, -11.365], [2.009, 2.002, -9.924], [6.017, 2.001, -9.926], [6.017, 6.011, -9.925], [2.009, 6.012, -9.924], [6.019, 4.005, -8.516], [6.019, 8.016, -8.515], [2.005, -0.003, -8.513], [2.005, 4.006, -8.514], [4.012, -0.002, -7.091], [4.012, 4.008, -7.092], [0.001, -0.002, -7.088], [0.001, 4.008, -7.088], [4.01, 6.012, -5.674], [4.01, 2.003, -5.674], [8.02, 6.012, -5.672], [8.02, 2.003, -5.672], [6.015, 2.005, -4.253], [6.015, 6.015, -4.253], [2.005, 2.005, -4.253], [2.005, 6.015, -4.253], [6.015, 4.01, -2.835], [6.015, 0.0, -2.835], [2.005, 4.01, -2.835], [2.005, 0.0, -2.835], [0.0, 0.0, -1.418], [0.0, 4.01, -1.418], [4.01, 0.0, -1.418], [4.01, 4.01, -1.418], [0.0, 2.005, 0.0], [0.0, 6.015, 0.0], [4.01, 2.005, 0.0], [4.01, 6.015, 0.0], [2.005, 6.015, 1.418], [2.005, 2.005, 1.418], [6.015, 6.015, 1.418], [6.015, 2.005, 1.418], [2.005, 0.0, 2.835], [2.005, 4.01, 2.835], [6.015, 0.0, 2.835], [6.015, 4.01, 2.835], [4.01, 4.01, 4.253], [4.01, 0.0, 4.253], [8.019, 4.01, 4.253], [8.019, 0.0, 4.253], [4.008, 6.014, 5.671], [4.008, 2.005, 5.672], [8.019, 6.014, 5.672], [8.019, 2.005, 5.673], [6.012, 2.007, 7.089], [2.003, 6.016, 7.089], [2.003, 2.007, 7.09], [6.012, 6.016, 7.088], [6.012, 4.011, 8.512], [6.012, 0.0, 8.512], [2.001, 8.02, 8.513], [2.001, 4.011, 8.513], [4.006, 4.013, 9.922], [-0.004, 4.013, 9.923], [-0.004, 0.004, 9.923], [4.007, 0.004, 9.922], [4.008, 6.016, 11.361], [-0.001, 6.016, 11.362], [4.008, 2.006, 11.362], [-0.001, 2.006, 11.363], [2.004, 6.014, 12.767], [6.013, 6.015, 12.767], [2.004, 2.005, 12.768], [6.013, 2.005, 12.768], [1.973, 8.019, 14.28], [5.983, 8.02, 14.28], [5.995, 4.011, 14.28], [1.986, 4.011, 14.28], [0.002, 4.0, 15.997], [8.016, 8.009, 15.998], [4.006, 8.009, 15.998], [4.012, 3.999, 15.998], [2.025, 1.997, 16.092], [6.035, 1.997, 16.092], [6.034, 6.006, 16.092], [2.025, 6.007, 16.093], [0.018, 1.994, 17.722], [6.023, 8.007, 17.828], [0.017, 6.003, 17.722], [6.025, 3.997, 17.828], [4.027, 1.993, 17.722], [2.014, 8.007, 17.828], [4.027, 6.003, 17.722], [2.015, 3.997, 17.828], [2.016, 1.995, 19.372], [0.008, 8.01, 19.353], [2.016, 6.005, 19.372], [0.01, 4.0, 19.353], [6.026, 1.995, 19.372], [4.018, 8.01, 19.353], [6.025, 6.004, 19.372], [4.019, 4.0, 19.353], [2.027, 1.982, 21.851], [0.022, 7.994, 21.87], [2.027, 5.992, 21.852], [0.022, 3.985, 21.87], [6.036, 1.983, 21.852], [4.032, 7.996, 21.87], [6.036, 5.992, 21.851], [4.032, 3.986, 21.87], [0.022, 1.981, 23.393], [6.035, 8.002, 23.504], [0.022, 5.991, 23.393], [6.035, 3.993, 23.504], [4.032, 1.984, 23.393], [2.025, 8.002, 23.503], [4.032, 5.994, 23.393], [2.025, 3.992, 23.504]]}, "structure_relaxed_in_r2scan": {"lattice_angstrom": [[8.019, 0.0, 0.0], [0.0, 8.019, 0.0], [-1.987, 1.987, 41.393]], "species": ["Ga", "Ga", "Ga", "Ga", "Ga", "Ga", "Ga", "Ga", "Ga", "Ga", "Ga", "Ga", "Ga", "Ga", "Ga", "Ga", "As", "As", "As", "As", "Ga", "Ga", "Ga", "Ga", "As", "As", "As", "As", "Ga", "Ga", "Ga", "Ga", "As", "As", "As", "As", "Ga", "Ga", "Ga", "Ga", "As", "As", "As", "As", "Ga", "Ga", "Ga", "Ga", "As", "As", "As", "As", "Ga", "Ga", "Ga", "Ga", "As", "As", "As", "As", "Ga", "Ga", "Ga", "Ga", "As", "As", "As", "As", "Ga", "Ga", "Ga", "Ga", "As", "As", "As", "As", "Ga", "Ga", "Ga", "Ga", "As", "As", "As", "As", "Ga", "Ga", "Ga", "Ga", "Ga", "Ga", "Ga", "Ga", "Ga", "Ga", "Ga", "Ga", "Ga", "Ga", "Ga", "Ga", "Cu", "Cu", "Cu", "Cu", "Cu", "Cu", "Cu", "Cu", "Ga", "Ga", "Ga", "Ga", "Ga", "Ga", "Ga", "Ga", "Ga", "Ga", "Ga", "Ga", "Ga", "Ga", "Ga", "Ga", "Cu", "Cu", "Cu", "Cu", "Cu", "Cu", "Cu", "Cu"], "cartesian_positions_angstrom": [[4.009, 4.005, -16.13], [-0.001, -0.005, -16.129], [4.009, -0.005, -16.13], [-0.001, 4.005, -16.129], [2.003, 6.011, -16.054], [6.012, 6.014, -16.055], [6.013, 2.004, -16.055], [2.003, 2.001, -16.054], [6.017, 4.014, -14.334], [2.007, 4.01, -14.334], [6.017, 0.004, -14.334], [2.007, 8.019, -14.334], [0.002, 4.01, -12.779], [4.012, 8.02, -12.779], [4.012, 4.01, -12.779], [0.002, 8.02, -12.779], [4.012, 2.005, -11.339], [0.002, 2.005, -11.339], [0.002, 6.015, -11.338], [4.012, 6.015, -11.339], [2.007, 2.005, -9.921], [6.016, 2.005, -9.922], [6.016, 6.015, -9.922], [2.007, 6.015, -9.921], [6.017, 4.01, -8.504], [6.017, 8.02, -8.504], [2.006, 0.0, -8.503], [2.006, 4.01, -8.504], [4.011, -0.0, -7.089], [4.011, 4.009, -7.09], [0.001, -0.0, -7.088], [0.001, 4.01, -7.088], [4.01, 6.014, -5.671], [4.01, 2.005, -5.671], [8.02, 6.014, -5.67], [8.02, 2.005, -5.671], [6.015, 2.005, -4.253], [6.015, 6.015, -4.253], [2.005, 2.005, -4.253], [2.005, 6.015, -4.253], [6.015, 4.01, -2.835], [6.015, 0.0, -2.835], [2.005, 4.01, -2.835], [2.005, 0.0, -2.835], [0.0, 0.0, -1.418], [0.0, 4.01, -1.418], [4.01, 0.0, -1.418], [4.01, 4.01, -1.418], [0.0, 2.005, 0.0], [0.0, 6.015, 0.0], [4.01, 2.005, 0.0], [4.01, 6.015, 0.0], [2.005, 6.015, 1.418], [2.005, 2.005, 1.418], [6.015, 6.015, 1.418], [6.015, 2.005, 1.418], [2.005, 0.0, 2.835], [2.005, 4.01, 2.835], [6.015, 0.0, 2.835], [6.015, 4.01, 2.835], [4.01, 4.01, 4.253], [4.01, 0.0, 4.253], [8.019, 4.01, 4.253], [8.019, 0.0, 4.253], [4.009, 6.015, 5.666], [4.009, 2.005, 5.666], [8.019, 6.015, 5.667], [8.019, 2.005, 5.667], [6.014, 2.006, 7.08], [2.004, 6.016, 7.08], [2.004, 2.006, 7.081], [6.014, 6.016, 7.08], [6.014, 4.011, 8.491], [6.014, 0.001, 8.491], [2.003, 8.021, 8.491], [2.003, 4.011, 8.491], [4.009, 4.012, 9.903], [-0.001, 4.012, 9.904], [-0.001, 0.003, 9.904], [4.009, 0.003, 9.903], [4.011, 6.017, 11.314], [0.001, 6.017, 11.315], [4.011, 2.007, 11.315], [0.001, 2.007, 11.315], [2.007, 6.015, 12.747], [6.016, 6.015, 12.747], [2.007, 2.005, 12.747], [6.016, 2.005, 12.747], [2.004, 8.019, 14.282], [6.014, 8.019, 14.282], [6.019, 4.01, 14.282], [2.01, 4.01, 14.282], [0.002, 4.0, 15.99], [8.018, 8.009, 15.99], [4.008, 8.01, 15.99], [4.011, 4.0, 15.991], [2.001, 1.998, 16.061], [6.011, 1.997, 16.061], [6.011, 6.007, 16.061], [2.002, 6.007, 16.061], [0.004, 1.991, 17.761], [6.022, 8.006, 17.849], [0.004, 6.001, 17.761], [6.024, 3.996, 17.849], [4.013, 1.992, 17.761], [2.012, 8.006, 17.849], [4.013, 6.002, 17.761], [2.014, 3.996, 17.849], [2.011, 1.991, 19.411], [0.006, 8.007, 19.386], [2.011, 6.001, 19.411], [0.007, 3.997, 19.386], [6.02, 1.991, 19.411], [4.016, 8.007, 19.386], [6.02, 6.001, 19.411], [4.017, 3.997, 19.386], [2.02, 1.984, 21.896], [0.016, 7.998, 21.915], [2.021, 5.994, 21.896], [0.016, 3.988, 21.915], [6.03, 1.984, 21.896], [4.026, 7.999, 21.915], [6.03, 5.994, 21.896], [4.026, 3.989, 21.915], [0.015, 1.985, 23.456], [6.03, 7.999, 23.548], [0.016, 5.994, 23.456], [6.03, 3.989, 23.549], [4.025, 1.987, 23.456], [2.02, 7.999, 23.548], [4.025, 5.996, 23.456], [2.02, 3.989, 23.548]]}}, {"contact_face": "(001)", "contact_strains_percent": [-5.1, -5.1], "area_angstrom2": 64.3, "formula": "As30Cu18Ga81", "electron_barrier_eV": 0.71, "hole_barrier_eV": 0.52, "interface_energy_J_per_m2": 0.7, "rough_electron_barriers_at_the_semiconductors_upper_and_lower_faces_from_the_field_in_its_middle_eV": [0.82, 0.59], "k_mesh": [4, 4, 1], "largest_force_eV_per_angstrom": 0.054, "relaxation_settled": true, "thickest_mixed_layer_angstrom": 0.0, "contact_atoms": 69, "contact_atoms_over_3.6_angstrom_from_the_semiconductors": 56, "structure_from_the_learned_potential": {"lattice_angstrom": [[8.019, 0.0, 0.0], [0.0, 8.019, 0.0], [-4.019, 1.358, 38.568]], "species": ["Ga", "Ga", "Ga", "Ga", "Ga", "Ga", "Ga", "Ga", "Ga", "Ga", "Ga", "Ga", "Ga", "Ga", "Ga", "Ga", "Ga", "Ga", "As", "As", "Ga", "Ga", "Ga", "Ga", "As", "As", "As", "As", "Ga", "Ga", "Ga", "Ga", "As", "As", "As", "As", "Ga", "Ga", "Ga", "Ga", "As", "As", "As", "As", "Ga", "Ga", "Ga", "Ga", "As", "As", "As", "As", "Ga", "Ga", "Ga", "Ga", "As", "As", "As", "As", "Ga", "Ga", "Ga", "Ga", "As", "As", "As", "As", "Ga", "Ga", "Ga", "Ga", "As", "As", "As", "As", "Ga", "Ga", "Ga", "Ga", "Ga", "Ga", "Ga", "Ga", "Ga", "Ga", "Ga", "Ga", "Ga", "Ga", "Ga", "Ga", "Ga", "Cu", "Cu", "Cu", "Cu", "Cu", "Cu", "Cu", "Cu", "Cu", "Ga", "Ga", "Ga", "Ga", "Ga", "Ga", "Ga", "Ga", "Ga", "Ga", "Ga", "Ga", "Ga", "Ga", "Ga", "Ga", "Ga", "Ga", "Cu", "Cu", "Cu", "Cu", "Cu", "Cu", "Cu", "Cu", "Cu"], "cartesian_positions_angstrom": [[3.318, 1.993, -15.523], [0.684, 1.995, -15.518], [6.007, 1.996, -15.462], [3.336, 7.357, -15.416], [0.655, 7.357, -15.418], [0.659, 4.65, -15.419], [3.337, 4.648, -15.416], [6.005, 7.301, -15.326], [6.008, 4.711, -15.33], [6.022, 0.698, -13.15], [6.017, 3.299, -13.154], [2.005, 2.0, -13.089], [3.595, 7.842, -12.976], [0.419, 4.172, -12.975], [0.432, 7.842, -12.975], [3.596, 4.17, -12.972], [4.197, 1.993, -11.555], [7.836, 1.996, -11.551], [3.901, 6.008, -11.367], [0.11, 6.007, -11.367], [2.011, 1.996, -10.047], [6.014, 6.008, -10.033], [2.005, 6.008, -9.834], [6.015, 2.0, -9.833], [2.008, 3.961, -8.521], [2.007, 0.034, -8.522], [6.018, 4.044, -8.52], [6.016, 7.973, -8.522], [4.007, 4.008, -7.088], [0.007, 4.008, -7.088], [4.007, -0.004, -7.089], [0.006, -0.003, -7.089], [4.005, 6.012, -5.674], [4.018, 2.002, -5.677], [8.025, 6.012, -5.674], [8.012, 2.002, -5.677], [6.015, 2.005, -4.253], [6.015, 6.015, -4.253], [2.005, 2.005, -4.253], [2.005, 6.015, -4.253], [6.015, 4.01, -2.835], [6.015, 0.0, -2.835], [2.005, 4.01, -2.835], [2.005, 0.0, -2.835], [0.0, 0.0, -1.418], [0.0, 4.01, -1.418], [4.01, 0.0, -1.418], [4.01, 4.01, -1.418], [0.0, 2.005, 0.0], [0.0, 6.015, 0.0], [4.01, 2.005, 0.0], [4.01, 6.015, 0.0], [2.005, 6.015, 1.418], [2.005, 2.005, 1.418], [6.015, 6.015, 1.418], [6.015, 2.005, 1.418], [2.005, 0.0, 2.835], [2.005, 4.01, 2.835], [6.015, 0.0, 2.835], [6.015, 4.01, 2.835], [4.01, 4.01, 4.253], [4.01, 0.0, 4.253], [8.019, 4.01, 4.253], [8.019, 0.0, 4.253], [4.037, 6.014, 5.687], [4.048, 2.005, 5.658], [7.988, 6.014, 5.687], [7.977, 2.005, 5.658], [2.002, 2.011, 6.969], [2.002, 6.018, 7.043], [6.012, 2.008, 7.161], [6.012, 6.016, 7.193], [2.0, 0.05, 8.399], [2.001, 3.966, 8.402], [6.012, 0.029, 8.654], [6.013, 3.982, 8.655], [3.891, 8.015, 9.944], [0.112, 8.015, 9.948], [3.892, 4.017, 9.949], [0.111, 4.016, 9.95], [3.507, 6.019, 11.364], [0.494, 6.019, 11.366], [3.547, 2.005, 11.571], [0.437, 2.008, 11.576], [7.318, 3.336, 13.571], [4.686, 3.335, 13.566], [1.994, 6.026, 13.538], [7.321, 0.694, 13.581], [4.688, 0.692, 13.573], [1.992, 3.328, 13.595], [1.992, 0.7, 13.598], [7.316, 6.028, 13.563], [4.687, 6.025, 13.566], [5.999, 7.346, 15.371], [6.0, 4.701, 15.367], [5.999, 2.019, 15.439], [3.327, 7.355, 15.367], [3.329, 4.694, 15.363], [3.314, 2.016, 15.458], [0.652, 7.355, 15.37], [0.65, 4.695, 15.364], [0.664, 2.016, 15.462], [7.332, 0.663, 17.123], [7.34, 6.022, 17.116], [7.334, 3.364, 17.128], [4.663, 0.664, 17.12], [4.658, 6.022, 17.116], [4.662, 3.363, 17.126], [1.989, 0.654, 17.147], [1.989, 6.022, 17.126], [1.989, 3.373, 17.138], [7.34, 0.664, 19.632], [7.34, 6.037, 19.63], [7.344, 3.35, 19.644], [4.667, 0.663, 19.63], [4.666, 6.037, 19.629], [4.661, 3.35, 19.642], [1.994, 0.659, 19.651], [1.994, 6.039, 19.643], [1.993, 3.349, 19.641], [6.001, 7.363, 21.426], [6.0, 4.718, 21.33], [6.0, 1.987, 21.331], [3.339, 7.362, 21.408], [3.314, 4.716, 21.357], [3.314, 1.988, 21.36], [0.644, 7.363, 21.411], [0.668, 4.718, 21.357], [0.669, 1.986, 21.359]]}, "structure_relaxed_in_r2scan": {"lattice_angstrom": [[8.019, 0.0, 0.0], [0.0, 8.019, 0.0], [-4.02, 1.337, 38.613]], "species": ["Ga", "Ga", "Ga", "Ga", "Ga", "Ga", "Ga", "Ga", "Ga", "Ga", "Ga", "Ga", "Ga", "Ga", "Ga", "Ga", "Ga", "Ga", "As", "As", "Ga", "Ga", "Ga", "Ga", "As", "As", "As", "As", "Ga", "Ga", "Ga", "Ga", "As", "As", "As", "As", "Ga", "Ga", "Ga", "Ga", "As", "As", "As", "As", "Ga", "Ga", "Ga", "Ga", "As", "As", "As", "As", "Ga", "Ga", "Ga", "Ga", "As", "As", "As", "As", "Ga", "Ga", "Ga", "Ga", "As", "As", "As", "As", "Ga", "Ga", "Ga", "Ga", "As", "As", "As", "As", "Ga", "Ga", "Ga", "Ga", "Ga", "Ga", "Ga", "Ga", "Ga", "Ga", "Ga", "Ga", "Ga", "Ga", "Ga", "Ga", "Ga", "Cu", "Cu", "Cu", "Cu", "Cu", "Cu", "Cu", "Cu", "Cu", "Ga", "Ga", "Ga", "Ga", "Ga", "Ga", "Ga", "Ga", "Ga", "Ga", "Ga", "Ga", "Ga", "Ga", "Ga", "Ga", "Ga", "Ga", "Cu", "Cu", "Cu", "Cu", "Cu", "Cu", "Cu", "Cu", "Cu"], "cartesian_positions_angstrom": [[3.324, 2.001, -15.513], [0.68, 2.002, -15.515], [6.011, 1.998, -15.516], [3.336, 7.366, -15.434], [0.665, 7.367, -15.434], [0.666, 4.667, -15.439], [3.336, 4.667, -15.439], [6.01, 7.325, -15.39], [6.011, 4.699, -15.396], [6.017, 0.673, -13.207], [6.015, 3.31, -13.205], [2.005, 1.995, -12.98], [3.549, 7.843, -12.98], [0.453, 4.159, -12.984], [0.464, 7.842, -12.979], [3.557, 4.159, -12.985], [4.212, 1.989, -11.549], [7.819, 1.99, -11.547], [3.902, 6.0, -11.384], [0.111, 6.0, -11.383], [2.007, 1.997, -10.051], [6.015, 6.004, -10.044], [2.006, 6.004, -9.832], [6.015, 2.001, -9.84], [2.006, 3.96, -8.509], [2.006, 0.033, -8.512], [6.015, 4.049, -8.518], [6.015, 7.967, -8.524], [4.007, 4.014, -7.09], [0.004, 4.014, -7.091], [4.007, -0.013, -7.093], [0.004, -0.013, -7.094], [4.006, 6.011, -5.665], [4.019, 2.0, -5.679], [8.023, 6.012, -5.666], [8.011, 2.0, -5.68], [6.015, 2.005, -4.253], [6.015, 6.015, -4.253], [2.005, 2.005, -4.253], [2.005, 6.015, -4.253], [6.015, 4.01, -2.835], [6.015, 0.0, -2.835], [2.005, 4.01, -2.835], [2.005, 0.0, -2.835], [0.0, 0.0, -1.418], [0.0, 4.01, -1.418], [4.01, 0.0, -1.418], [4.01, 4.01, -1.418], [0.0, 2.005, 0.0], [0.0, 6.015, 0.0], [4.01, 2.005, 0.0], [4.01, 6.015, 0.0], [2.005, 6.015, 1.418], [2.005, 2.005, 1.418], [6.015, 6.015, 1.418], [6.015, 2.005, 1.418], [2.005, 0.0, 2.835], [2.005, 4.01, 2.835], [6.015, 0.0, 2.835], [6.015, 4.01, 2.835], [4.01, 4.01, 4.253], [4.01, 0.0, 4.253], [8.019, 4.01, 4.253], [8.019, 0.0, 4.253], [4.041, 6.016, 5.688], [4.048, 2.006, 5.65], [7.984, 6.016, 5.688], [7.976, 2.006, 5.65], [2.002, 2.012, 6.963], [2.002, 6.019, 7.048], [6.012, 2.011, 7.147], [6.012, 6.018, 7.2], [2.001, 0.055, 8.384], [2.001, 3.967, 8.389], [6.01, 0.045, 8.635], [6.011, 3.977, 8.637], [3.891, 8.04, 9.945], [0.11, 8.04, 9.945], [3.892, 4.002, 9.948], [0.109, 4.001, 9.948], [3.578, 6.027, 11.386], [0.416, 6.026, 11.385], [3.519, 2.019, 11.656], [0.47, 2.018, 11.658], [7.3, 3.347, 13.574], [4.704, 3.347, 13.576], [1.993, 6.022, 13.531], [7.3, 0.668, 13.568], [4.702, 0.668, 13.567], [1.992, 3.346, 13.598], [1.992, 0.67, 13.63], [7.291, 6.023, 13.578], [4.714, 6.022, 13.582], [6.002, 7.328, 15.44], [6.002, 4.701, 15.42], [6.002, 2.011, 15.423], [3.338, 7.334, 15.383], [3.338, 4.701, 15.359], [3.319, 2.011, 15.425], [0.645, 7.334, 15.384], [0.644, 4.701, 15.358], [0.663, 2.012, 15.425], [7.347, 0.674, 17.099], [7.353, 6.01, 17.129], [7.351, 3.344, 17.117], [4.654, 0.674, 17.098], [4.648, 6.01, 17.129], [4.65, 3.344, 17.116], [1.991, 0.664, 17.118], [1.991, 6.006, 17.132], [1.991, 3.355, 17.105], [7.328, 0.67, 19.633], [7.328, 6.026, 19.653], [7.341, 3.346, 19.664], [4.675, 0.669, 19.632], [4.675, 6.025, 19.653], [4.663, 3.346, 19.663], [1.992, 0.666, 19.644], [1.992, 6.028, 19.661], [1.992, 3.345, 19.668], [6.001, 7.358, 21.419], [6.002, 4.698, 21.366], [6.001, 1.98, 21.356], [3.344, 7.36, 21.409], [3.323, 4.716, 21.36], [3.324, 1.969, 21.355], [0.64, 7.36, 21.409], [0.661, 4.716, 21.36], [0.66, 1.969, 21.355]]}}], "notes_on_the_results": {"notes": ["the chemical potentials given are in the middle of the range that the two crystals allow; the search could add or remove atoms at those, as if from a reservoir, and the interface energy includes what that gained; had the two crystals been their only source, with pure elements left over, the same cells would give about 0.9 J/m², or less if those elements reacted in turn", "the calculated gap is 0.2 to 0.4 eV narrower than the measured one"]}, "run_times": ["structure search with the learned potential PET-MAD, 4 runs (113 to 145 atoms): 500 to 730 s each on 16 vCPUs (AMD EPYC).", "r²SCAN relaxation in our DFT code, 4 runs (113 to 145 atoms): 112 to 326 s each on 16 vCPUs (Intel Xeon).", "r²SCAN single point in our DFT code (113 atoms): 594 s on 16 vCPUs (AMD EPYC).", "r²SCAN single point in our DFT code (145 atoms): 140 s on 60 vCPUs (AMD EPYC).", "r²SCAN single point in our DFT code, 2 runs (129 to 132 atoms): 215 to 236 s each on 16 vCPUs (AMD EPYC)."]}